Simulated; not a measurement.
{"property": "capture of carriers at a defect's level", "host": "β-Ga₂O₃", "formula": "Ga2O3", "space_group": "C2/m", "defect": "Ca on a site of Ga next to Ge on a site of Ga", "symbol": "Ca_Ga–Ge_Ga", "level": "(+1/0)", "lies_on": "site 1 of Ga's 2 kinds (4 O at a mean 1.84 Å in the crystal) and site 2 of Ga's 2 kinds (6 O at a mean 2.00 Å in the crystal)", "series": ["Capture at the levels of Ca_Ga–Ge_Ga in β-Ga₂O₃", "Capture at the (+1/0) level of Ca_Ga in β-Ga₂O₃, alone and with a neighbouring defect", "Capture at the (+1/0) level of Ge_Ga in β-Ga₂O₃, alone and with a neighbouring defect"], "method": "Every value is calculated by DFT, and not measured, in our plane-wave PAW DFT code. Each is under its method's name: the screened hybrid HSE06; DD-r²SCAN, which is r²SCAN with a share of 1/ε∞ = 0.265 of unscreened exact exchange; the middle-range hybrid HISS; or plain r²SCAN, whose gap is too narrow. The cell has 170 sites, on r²SCAN's lattice, with one mean-value k-point and smooth cutoffs centred on 510 eV (HSE06 and HISS) and 540 eV (DD-r²SCAN and r²SCAN). Each charge's start came from a search of many sites, shapes and spins in r²SCAN and HSE06, on an earlier build. HSE06 relaxed those starts. To find two states that a downhill path joins, one charge's structure is then given the other charge and relaxed. Each method relaxed both states at those spins, and followed each along the line through the minima, with closed shells kept unpolarised. Lower electronic states were searched for at both minima's structures, and not at the other points. The points take a looser SCF tolerance than the default, which moved a test's energy by under 0.2 meV. Where the carrier leaves its orbital on the defect, the difference of the two curves is extended as a straight line. Levels have Kumagai and Oba's correction (Phys. Rev. B 89, 195205), and count from that method's own band edges. The ions beyond the cell are added, as a second vibration that a point charge displaces, to the relaxation energies, Huang–Rhys factors, light, barriers and cross-sections. Cross-sections follow Alkauskas, Yan and Van de Walle (Phys. Rev. B 90, 075202), on each method's anharmonic curves. All take HSE06's electron–phonon coupling with the bands within 26 meV of the edge, uncorrected for the cell's charge, and a point charge's Sommerfeld factor at HSE06's harmonic mean mass. That analysis is by our own code. There is no spin–orbit coupling, dispersion term, vibrational entropy or narrowing of the gap by vibrations.", "lab_check": {"result": "This kind missed most of the marks that were set before it was compared with measurements. Only its levels passed. The figures are HSE06's, mostly for Si, Ge and GaN, and no gate oxide or silicon nitride was checked.", "levels": "Passed in HSE06 and DD-r²SCAN, and missed in the other two. 55 of 57 were found, and missed by 0.13 eV on average (10% of the gap), and by up to 0.67. DD-r²SCAN's missed by 0.13, HISS's by 0.18 and r²SCAN's by 0.28. Differences within a host missed by 0.14 eV, which is 90% of their mean size, though those over 0.2 eV had the right sign in 93% of pairs. The only three in oxides (Ga₂O₃ and ZnO) were all about 0.4 eV too shallow (34 to 71% of their depth). HSE06's gaps of GaN and AlN are 8% too narrow, and the other hybrids' 5 to 16% too wide. Oxides' gaps may be further off.", "relaxation_energies": "Missed. 20 were too large by 0.17 eV on average (53% of the measured mean), as an offset and not a factor, and the other hybrids' were larger still. In GaN about 0.07 eV of that comes from how the measured ones are defined. Changes within a host were good to 28%, and those over 0.1 eV had the right sign in 96% of pairs. Ten phonon energies were 37% too low, largely as they leave out the ions beyond the cell.", "light": "Missed. All 16 energies were too low, by 0.45 eV on average (17%; DD-r²SCAN's missed by 12% and HISS's by 11%) and by up to 1.3 in ZnO, though changes over 0.2 eV within a host all had the right sign. Ten widths in GaN were within 11% on average, but their order was unreliable.", "cross_sections": "Missed badly. 30 of 44 got a value. The 16 that release under three times their relaxation energy were off by a median factor of 10, and by up to 10⁵. The other 14 were off by a median factor of about 6,000, and by up to 10¹⁰ or more, nearly all too low, as were all 7 at attractive centres.", "barriers": "Missed. The cross-sections' own had a value for only 11, which missed by 0.02 eV on average, or as much as their size. Of the 16 classical barriers on the curves, 8 were under 0.1 eV, and the rest were 0.12 to 2.3 eV. So a high barrier or a small cross-section here doesn't show that the real capture is slow."}, "known_error": "A random sample, of 69 levels of 25 defects, was repeated in HSE06 in a cell about twice as large, at one k-point. In gaps over 2 eV the levels moved by 0.3% of the gap on average, the relaxation energies by 1.5% of their mean and the barriers by 5% of theirs. In narrower gaps those were 1.3%, 7% and 27%, the last mostly in a few cases. Cross-sections typically moved under twofold, but at worst by over 10⁵ (in Ge). By the later, fuller set of those repeats, about one in nine distances between the minima, and one in seven Huang–Rhys factors, moved by 10% or more. Searching 26 crossings in all coordinates changed their barriers by about 20% of their mean, and lowered 5 by over 0.1 eV. In a small cell, VASP's HSE06 repeated 172 sums of the two relaxation energies to 0.3% of their mean in the wider gaps, and to 0.5% in the narrower. In one more it ended in another electronic state, and was 55% higher. A barrier that rests on an extended curve is rough. Searching 61 defects again, with three times the random moves, found a lower state at 7 of their 183 stable charges (4%).", "definitions": "Q is the mass-weighted distance along the straight line from the higher charge's minimum (x = 0) to the lower's (x = 1). A charge's relaxation energy is its energy at the other's structure above its own minimum. Its phonon energy is from the cell's curvature along Q about that minimum, and its Huang–Rhys factor counts the phonons in its relaxation. A barrier on the curves is the least classical energy at which the two states meet, with the carrier at its band's edge. Tunnelling or a crossing off the line can make a real activation energy far lower, and a repulsive centre's field adds to it. Marcus's is (released − λ)²/4λ, for the mean relaxation energy λ, where the two are within twofold. A capture is inverted if it releases more than the final charge's relaxation energy. Light's energies are vertical ones, between the level and that band's edge. They're given where they lie in the gap and both charges keep the carrier on the defect, and don't show that it glows. A width is at half height, for a Gaussian. It takes one vibration along the line for all those in the cell, and so is narrower than they would give wherever soft and stiff ones both take part. A cross-section is for direct capture by many phonons alone, into one final structure, and is the coefficient over √(3kT/m), with the density-of-states mass. It leaves out capture through excited or hydrogen-like states, other vibrations, Auger capture and light, so a real one can be far larger. The carrier is taken to be in its band, though many oxides trap holes by themselves. A host's atom between the sites, with an empty site beside it, has sometimes just swung aside by about 1 Å, with its bonds whole. A small v is a vacancy.", "notes_with_values_in_HSE06_unless_they_name_another_method": ["In this host HSE06 traps a hole with no defect, about 0.24 eV from its band's edge. So a defect binds one only by as much as its level is deeper than that.", "Some of these results are doubtful; see the notes after them."], "band_gap_eV": {"HSE06": 4.21, "DD-r²SCAN": 5.54, "HISS": 5.39, "r²SCAN": 3.02}, "level_above_valence_band_eV": {"HSE06": 0.51, "DD-r²SCAN": 1.29, "HISS": 1.13, "r²SCAN": -0.08}, "distance_between_the_minima_u½Å": {"HSE06": 2.81, "DD-r²SCAN": 2.93, "HISS": 2.99, "r²SCAN": 0.74}, "longest_move_of_an_atom_Å": {"HSE06": 0.23, "DD-r²SCAN": 0.24, "HISS": 0.24, "r²SCAN": 0.04}, "part_of_each_relaxation_energy_from_ions_beyond_the_cell_eV": 0.3, "states": [{"charge": 1, "net_spin_μB": 1, "structure_in_HSE06": "One Ge lies on a 4-fold site of Ga, with 4 O at 1.72 to 1.77 Å. One Ca lies on a 6-fold site of Ga, with 6 O at 2.18 to 2.32 Å. Those two atoms are 3.42 Å apart.", "relaxation_is_a_rough_one_from_an_extended_curve_in": "HSE06 and r²SCAN", "relaxation_energy_eV": {"HSE06": 0.94, "DD-r²SCAN": 1.23, "HISS": 1.34, "r²SCAN": 0.34}, "phonon_energy_meV": {"HSE06": 29, "DD-r²SCAN": 30, "HISS": 31, "r²SCAN": 26}, "Huang_Rhys_factor": {"HSE06": 26.0, "DD-r²SCAN": 34.0, "HISS": 38.0, "r²SCAN": 5.5}}, {"charge": 0, "net_spin_μB": 0, "structure_in_HSE06": "One Ge lies on a 4-fold site of Ga, with 4 O at 1.72 to 1.77 Å. One Ca lies on a 6-fold site of Ga, with 6 O at 2.19 to 2.31 Å. Those two atoms are 3.44 Å apart.", "relaxation_energy_eV": {"HSE06": 1.33, "DD-r²SCAN": 1.46, "HISS": 1.52, "r²SCAN": 0.39}, "phonon_energy_meV": {"HSE06": 35, "DD-r²SCAN": 36, "HISS": 36, "r²SCAN": 38}, "Huang_Rhys_factor": {"HSE06": 33.0, "DD-r²SCAN": 36.0, "HISS": 37.0, "r²SCAN": 6.2}}], "electron_capture": {"reaction": "Ca_Ga–Ge_Ga(+1) + e⁻ → Ca_Ga–Ge_Ga(0)", "centre": "attractive", "energy_released_eV": {"HSE06": 3.7, "DD-r²SCAN": 4.25, "HISS": 4.26, "r²SCAN": 3.1}, "barrier_rests_on_an_extended_curve_in": "r²SCAN", "barrier_on_the_curves_eV": {"r²SCAN": "2.5 to over 2.5, by where the extension begins"}, "Marcus's_barrier_eV": {"HSE06": 1.45, "DD-r²SCAN": 1.57, "HISS": 1.41, "r²SCAN": "over 2.5"}, "emitted_light_eV": {"HSE06": 2.37, "DD-r²SCAN": 2.79, "HISS": 2.75, "r²SCAN": 2.71}, "its_width_at_0_K_eV": {"HSE06": 0.57, "DD-r²SCAN": 0.59, "HISS": 0.59, "r²SCAN": 0.4}, "absorbed_light_that_frees_the_carrier_eV": {"DD-r²SCAN": 5.48}, "doubts_on_the_cross_section": "An attractive centre often captures much faster through its hydrogen-like states.", "direct_multiphonon_cross_section_at_300_K_cm²": {"HSE06": "under 1e-24", "DD-r²SCAN": "under 1e-24", "HISS": "under 1e-24"}, "in_HSE06": {"coupling_eV_per_u½Å": 0.0064, "coupling_taken_at": "Ca_Ga–Ge_Ga(+1)", "Sommerfeld_factor_at_300_K": 7.7}}, "hole_capture": {"reaction": "Ca_Ga–Ge_Ga(0) + h⁺ → Ca_Ga–Ge_Ga(+1)", "centre": "neutral", "energy_released_eV": {"HSE06": 0.51, "DD-r²SCAN": 1.29, "HISS": 1.13, "r²SCAN": -0.08}, "barrier_rests_on_an_extended_curve_in": "HSE06 and DD-r²SCAN", "barrier_on_the_curves_eV": {"HSE06": 0.07, "DD-r²SCAN": 0.0, "HISS": 0.01}, "Marcus's_barrier_eV": {"HSE06": 0.09, "DD-r²SCAN": 0.0, "HISS": 0.02, "r²SCAN": 0.14}, "emitted_light_eV": {"DD-r²SCAN": 0.07}, "absorbed_light_that_frees_the_carrier_eV": {"HSE06": 1.84, "DD-r²SCAN": 2.75, "HISS": 2.64, "r²SCAN": 0.31}, "doubts_on_the_cross_section": "A value over 1.1e-14 cm² passes what s-wave scattering allows at 300 K, so it only shows that the capture is very fast.", "direct_multiphonon_cross_section_at_300_K_cm²": {"HSE06": 4.3e-15, "DD-r²SCAN": 4.7e-14, "HISS": 2.9e-14, "r²SCAN": 1.9e-17}, "its_range_among_the_hybrids_in_decades": 1.0, "in_HSE06": {"coupling_eV_per_u½Å": 0.034, "coupling_taken_at": "Ca_Ga–Ge_Ga(+1)", "Sommerfeld_factor_at_300_K": 1.0, "coefficient_at_300_K_cm³_per_s": 2.6e-08, "cross_section_cm²": {"150 K": 3.5e-15, "450 K": 5e-15}, "its_activation_energy_near_300_K_eV": 0.01}}, "agreement_between_methods": {"the_level_lies": {"in the gap's lower half": "HSE06, DD-r²SCAN and HISS", "outside the gap": "r²SCAN"}, "the_lower_barrier_on_the_curves_is": {"the hole's": "HSE06, DD-r²SCAN and HISS"}, "the_electron's_capture_is": {"inverted": "HSE06, DD-r²SCAN, HISS and r²SCAN"}, "the_hole's_capture_is": {"not inverted": "HSE06, HISS and r²SCAN", "inverted": "DD-r²SCAN"}, "range_of_λ_among_the_hybrids_as_percent_of_its_mean": 22}, "atoms_in_HSE06": {"orbital_that_takes_the_carrier": "By Löwdin's projections at x = 0.5 and one k-point, which can make like atoms differ, it has 68% on O9 (mostly p) and 8% on O12 (mostly p), and 4% on the half of the atoms that is furthest from the defect.", "bonds_and_near_distances_that_change_most_Å_from_+1_to_0": ["O9–Ga1 2.065 → 1.885", "O9–Ca1 2.315 → 2.187", "Ga1–O13 1.958 → 2.077", "Ga2–O9 1.908 → 1.795", "O10–Ga3 2.105 → 2.037", "Ga2–O11 1.810 → 1.862"], "columns": "atom | place at x = 0, in Å from the defect's middle | move to x = 1, in Å | moments at x = 0 and 1, in μB | Bader charges likewise", "nearest_atoms": ["Ge1 | -1.50 0.77 -0.31 | 0.00 0.00 0.00 | 0.00 0.00 | 2.52 2.52", "Ca1 | 1.50 -0.77 0.31 | 0.01 -0.03 -0.03 | 0.01 0.00 | 1.59 1.58", "O1 | -0.66 -0.72 -0.08 | -0.01 0.00 0.01 | 0.00 0.00 | -1.35 -1.35", "O2 | -1.90 0.76 -2.01 | 0.00 0.00 0.00 | 0.00 0.00 | -1.33 -1.33", "O3 | -0.49 2.19 -0.02 | 0.00 0.00 0.00 | 0.00 0.00 | -1.33 -1.33", "O4 | -2.71 0.77 0.98 | 0.00 0.00 0.00 | 0.00 0.00 | -1.33 -1.34", "O5 | 1.96 0.98 -0.91 | 0.01 0.01 -0.01 | 0.00 0.00 | -1.36 -1.36", "O6 | 3.57 -0.81 1.14 | 0.01 0.02 0.03 | 0.00 0.00 | -1.37 -1.36", "O7 | 1.38 0.91 1.83 | 0.00 0.00 0.00 | 0.00 0.00 | -1.36 -1.36", "O8 | 1.38 -2.49 1.81 | 0.00 0.01 0.02 | 0.00 0.00 | -1.36 -1.36", "O9 | 1.89 -2.62 -1.02 | 0.08 0.06 0.10 | 0.80 0.00 | -0.81 -1.37", "Ga1 | 1.50 -3.97 0.50 | 0.02 0.10 -0.14 | 0.01 0.00 | 2.05 2.05", "Ga2 | 1.34 -2.34 -2.82 | 0.07 -0.02 0.22 | 0.01 0.00 | 1.98 1.97", "O10 | 3.42 -3.86 1.04 | 0.02 -0.02 0.03 | 0.01 0.00 | -1.35 -1.35", "O11 | 2.77 -2.30 -3.93 | -0.01 0.00 0.04 | 0.00 0.00 | -1.34 -1.35", "O12 | 4.25 -3.80 -2.00 | 0.08 -0.04 -0.03 | 0.05 0.00 | -1.31 -1.34", "O13 | 1.35 -5.41 1.82 | 0.00 0.02 -0.04 | 0.00 0.00 | -1.35 -1.35", "Ga3 | 3.27 -5.37 2.49 | -0.02 0.02 -0.03 | 0.00 0.00 | 2.05 2.05"]}, "curves_in_HSE06": {"columns": "x | Q in u½Å | the cell's energy in eV above its own minimum, of Ca_Ga–Ge_Ga(+1) | of Ca_Ga–Ge_Ga(0). Brackets mark a point that the curve leaves out, as one charge's electrons are changing their state there or before it, and a dash one that wasn't obtained.", "points": ["-1.85 | -5.19 | 2.600 | 6.902", "-1.35 | -3.79 | 1.397 | 4.946", "-0.88 | -2.47 | 0.597 | 3.316", "-0.43 | -1.21 | 0.144 | 2.012", "0.00 | 0.00 | 0.000 | 1.031", "0.25 | 0.70 | 0.047 | 0.596", "0.50 | 1.41 | 0.184 | 0.273", "0.75 | 2.11 | 0.379 | 0.070", "1.00 | 2.81 | (0.545) | 0.000", "1.36 | 3.81 | (0.750) | 0.152", "1.70 | 4.78 | – | 0.615", "2.05 | 5.75 | – | 1.414", "2.40 | 6.73 | – | 2.615"]}, "host_crystal": {"primitive_cell_Å": ["0.0000 3.0398 0.0000", "-1.3888 0.0000 5.6410", "6.1283 -1.5199 0.0022"], "supercell_matrix": [[-2, -2, -1], [-4, 1, 0], [1, -1, -2]], "nearest_image_Å": 12.6, "means_over_directions_in_r²SCAN": {"optical_permittivity": 3.78, "static_permittivity": 11.0, "mean_longitudinal_optical_phonon_meV": 80}, "masses_of_one_band_and_valley_in_HSE06": {"electron": {"density_of_states": 0.27, "harmonic_mean": 0.27}, "hole": {"density_of_states": 3.7, "harmonic_mean": 3.6}}}, "notes_on_the_results": {"notes_with_values_in_HSE06_unless_they_name_another_method": ["In r²SCAN the level lies outside the gap, so one of the two charges would give up its carrier to a band."]}, "run_times": ["HSE06 relaxation and search for lower electronic states in our DFT code, 3 runs (170 atoms): 22 to 30 s each on one H100.", "HSE06 in our DFT code: both charges' relaxations, the points of both curves, and the searches for lower electronic states (170 atoms): 210 s on one H100.", "HSE06 relaxation of the perfect supercell, and band edges in the primitive cell, in our DFT code (170 atoms): 19 s on one H200.", "HSE06 electron–phonon couplings with the band edges in our DFT code (170 atoms): 158 s on one H100.", "DD-r²SCAN in our DFT code: both charges' relaxations, the points of both curves, and the searches for lower electronic states (170 atoms): 325 s on one H100.", "DD-r²SCAN relaxation of the perfect supercell, and band edges in the primitive cell, in our DFT code (170 atoms): 17 s on one H200.", "HISS in our DFT code: both charges' relaxations, the points of both curves, and the searches for lower electronic states (170 atoms): 336 s on one H100.", "HISS relaxation of the perfect supercell, and band edges in the primitive cell, in our DFT code (170 atoms): 51 s on one H200.", "r²SCAN in our DFT code: both charges' relaxations, the points of both curves, and the searches for lower electronic states (170 atoms): 888 s on 32 vCPUs (Intel Xeon 6975P-C).", "r²SCAN relaxation of the perfect supercell, and band edges in the primitive cell, in our DFT code (170 atoms): 20 s on 32 vCPUs (AMD EPYC)."]}